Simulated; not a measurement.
{"formula": "NbS2Cl2", "space_group": "C2/m", "property": "the band gap in LAK, TASK, mTASK or HLE17, semilocal stand-ins for a hybrid", "method": {"name": "a meta-GGA made for gaps, starting from the crystal as relaxed in r²SCAN+rVV10", "program": "VASP 6.6.1", "settings": {"functional": "TASK"}, "run_in": "TASK", "in_general": "Each meta-GGA is self-consistent on the ground state's structure and magnetic order, without spin–orbit coupling. In our tests against measured gaps, mean errors for s–p semiconductors and wide-gap insulators were: TASK +0.1 and −0.5 eV, mTASK +0.4 and +0.5, LAK −0.2 and −2.4, HLE17 −0.3 and −1.7, and r²SCAN −0.6 and −2.5. All were low for oxides with empty d shells, and TASK averaged −0.7 in oxides and fluorides. VASP gives the levels, and our own scripts find the band edges. Any check in GPAW calls Libxc through a wrapper of our own for LAK and HLE17, and makes some of its PAW files afresh."}, "structure": {"cell": {"a": 6.258, "b": 11.107, "c": 6.666, "beta": 110.84}, "sites": [["Nb", "4g", 0, 0.129, 0], ["S", "4i", 0.1513, 0, 0.326], ["S", "4i", 0.3448, 0, 0.1413], ["Cl", "8j", 0.2235, 0.2075, 0.769]], "relaxed_in": "r²SCAN+rVV10", "starting_structure": "a measured one from the Crystallography Open Database"}, "values": {"band_gap_in_TASK_in_eV": 1.92, "excess_of_the_least_direct_gap_over_the_band_gap_in_TASK_in_eV": 0}, "notes_on_the_results": {"notes": ["Band gap in TASK, by VASP, on the structure that r²SCAN+rVV10 gave: 1.92 eV, direct, at the zone-boundary point k = (0, 1, 0.5). Here k is in the reciprocal axes of the conventional cell.", "Band gap in r²SCAN+rVV10 itself, by our DFT code in the ground state: 1.64 eV, direct, at the zone-boundary point k = (0, 1, 0.5)."]}, "run_times": {"this_calculation": ["VASP, TASK ground state and band-edge search (10 atoms, 45 k-points): 2.9 min on 16 vCPUs (Intel Xeon)."]}}